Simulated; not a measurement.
{"formula": "RhSeBr", "space_group": "P2_1/m", "property": "spin–orbit splittings at the band edges", "method": {"name": "r²SCAN with spin–orbit coupling", "program": "dft", "known_error": "In our tests on 11 semiconductors with no atom heavier than tellurium, r²SCAN's split-off energies were typically 5% under the measured ones (in Carrier and Wei, arXiv:cond-mat/0403409), while its gaps are usually too narrow, and its spin splittings have had only one test against measurement (Sakano et al., arXiv:1205.3005)."}, "notes": ["The bands, and so the gap, were made self-consistent with spin–orbit coupling, with no atom moved.", "The crystal has an inversion, which with time reversal keeps every level twofold, so no band's spins are split.", "Coordinates of k are in the reciprocal axes of the conventional cell."], "caution": "The crystal's structure or ground state is in some doubt; see the notes after the results.", "structure": {"cell": {"a": 5.815, "b": 3.564, "c": 6.522, "beta": 92.58}, "sites": [["Rh", "2e", 0.008, 0.25, 0.2393], ["Se", "2e", 0.7823, 0.25, 0.9191], ["Br", "2e", 0.2505, 0.25, 0.5879]], "relaxed_in": "r²SCAN+rVV10", "starting_structure": "a calculated one from the Alexandria database"}, "values": {"r²SCAN_gap_without_the_coupling_eV": 0.9, "r²SCAN_gap_with_the_coupling_eV": 0.89, "valence_top_at": "near k = (0.4, 0, 0.34)", "conduction_bottom_at": "near k = (0.3, 0, −0.46)", "valence_spin_splitting_meV": 0, "valence_spin_splitting_coefficient_α_eV_Å": 0, "conduction_spin_splitting_meV": 0, "conduction_spin_splitting_coefficient_α_eV_Å": 0}, "ground_state": {"method": "r²SCAN+rVV10", "program": "dft", "energy_above_hull_meV_per_atom": 0, "magnetic_order": "none"}, "notes_on_the_results": {"notes": ["Without the coupling, neither edge is a threefold level that lies clear of the other bands, so no split-off energy is given.", "The remaining notes are on the crystal's structure and ground state.", "In our tests on compounds of Rh, Ir, Pd, Pt or Au with oxygen or a halogen, so narrow a gap in r²SCAN+rVV10 was typically 45 to 65% narrower than HSE06's, which may itself be too wide."]}, "run_times": {"this_property": ["r²SCAN single point, 2 runs (6 atoms): 9 s (72 k-points) and 18 s (280 k-points) on 4 vCPUs (Intel Xeon).", "r²SCAN single point with band energies, 3 runs (6 atoms, 72 k-points): from 8 s (bands at 25 k-points) to 25 s (bands at 155 k-points) on 4 vCPUs (Intel Xeon), summing to 45 s.", "r²SCAN+SOC single point with band energies (6 atoms, 72 k-points, with a search for the band edges over many further k-points): 11 s on 16 vCPUs (Intel Xeon).", "Together these used 7.7 vCPU-minutes."]}}